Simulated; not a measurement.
{"formula": "LiCdP", "space_group": "F-43m", "property": "relaxed structure and ground state", "method": {"name": "HSEsol", "program": "dft", "in_general": "The crystal is relaxed with density functional theory in a plane-wave PAW code, using HSEsol, a hybrid of PBEsol with a quarter of exact exchange at short range, with spin. DFT starts from a learned potential's guess (PET-MAD or PET-OMat) where that lies near the starting structure, and from the starting structure too where the guess goes far. A few collinear magnetic orders are tried wherever a moment survives, and the relaxation keeps the starting symmetry unless such an order lowers it. All this is at 0 K, for perfectly ordered crystals, without zero-point energy, spin–orbit coupling, a Hubbard U or long-range dispersion forces. Here r²SCAN relaxes each crystal first and searches its magnetic orders. HSEsol then relaxes it again on a coarser k-mesh, and its energy is corrected to the usual mesh by the change that r²SCAN shows between the two. In HSE06, where we tested it, that leaves an error of about 2 meV per atom in an insulator, and up to 20 in a metal. Where both functionals give a crystal no moments and a gap of over 0.15 eV, and r²SCAN shows that the coarser mesh displaces its structure, that is corrected in the same way.", "caveats": ["HSEsol keeps HSE06's screening length, which HSE06's authors chose partly by its agreement with 13 solids' measured band gaps, and this crystal may have been among them."]}, "structure": {"cell": {"a": 6.032}, "sites": [["Li", "4a", 0, 0, 0], ["Cd", "4b", 0.5, 0.5, 0.5], ["P", "4c", 0.25, 0.25, 0.25]], "relaxed_in": "HSEsol", "starting_structure": "a calculated one from the Open Quantum Materials Database", "before_relaxation": {"space_group": "F-43m", "cell": {"a": 6.094}, "sites": [["Li", "4a", 0, 0, 0], ["Cd", "4b", 0.5, 0.5, 0.5], ["P", "4c", 0.25, 0.25, 0.25]]}}, "values": {"volume_Å3_per_atom": 18.29, "density_g_per_cm3": 4.55, "formation_energy_eV_per_atom": -0.539, "band_gap_eV": 1.43, "least_direct_gap_eV": 1.43, "magnetic_order": "none"}, "notes_on_the_results": {"notes": ["Relaxed LiCdP: space group F-43m, 3 atoms in the primitive cell, 18.29 Å³ per atom, 4.55 g/cm³", "Neighbours: Li has 4 P at 2.61 Å and 6 Cd at 3.02 Å [LiP₄ tetrahedron]. Cd has 4 P at 2.61 Å and 6 Li at 3.02 Å [CdP₄ tetrahedron]. P has 4 Cd at 2.61 Å and 4 Li at 2.61 Å [PCd₄Li₄ cube].", "Formation energy: −0.539 eV per atom, from bcc Li (space group Im-3m), hcp Cd (space group P6_3/mmc) and black P (space group Cmce; measured enthalpies usually start from red P or else from white P, which lies higher).", "Magnetism: no moments.", "r²SCAN had relaxed the crystal to 18.84 Å³ per atom.", "Band gap (HSEsol): 1.43 eV, direct, at Γ. On this structure r²SCAN's gap is 1.22 eV, and direct."]}, "run_times": {"this_calculation": ["The learned potential PET-MAD, first guess at the structure, which DFT may not use (3 atoms): 7 s on 4 vCPUs (AMD EPYC).", "r²SCAN single point, 4 runs (3 atoms): from 3 s (864 k-points) to 6 s (9×9×9 k-mesh) on 4 vCPUs, summing to 17 s.", "r²SCAN relaxation (3 atoms, 6×6×6 k-mesh, 4 steps): 4 s on 4 vCPUs (Intel Xeon).", "HSEsol relaxation (3 atoms, 5×5×5 k-mesh, 4 steps): 15 s on 16 vCPUs (AMD EPYC).", "r²SCAN single point with band energies, 2 runs (3 atoms, 6×6×6 k-mesh): 4 s (bands at 8 k-points) and 5 s (bands at 45 k-points) on 4 vCPUs (AMD EPYC).", "HSEsol single point with band energies (3 atoms, 7×7×7 k-mesh, bands at 2 k-points): 37 s on 16 vCPUs (Intel Xeon).", "Together these used 16 vCPU-minutes."]}}